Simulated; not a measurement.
{"formula": "TaNbO4", "space_group": "P2/c", "property": "plasma frequency and Fermi velocity", "method": {"name": "r²SCAN", "program": "The DFT code and BoltzTraP2 26.3.1", "known_error": "In our tests on 28 metals, its plasma frequencies missed the measured ones by 13% in the median and were mostly too high, most of all in the magnets Fe and FeSn, at 1.7 and 2.6 times the measured."}, "notes": ["BoltzTraP2 interpolated the bands from 1098 irreducible k-points. The sums over the Fermi surface are at 300 K, without spin–orbit coupling. The plasma frequency is Drude's, unscreened. All electrons are taken to have one mean free path λ, which isn't calculated. Correlations that make electrons heavier are left out."], "caution": "Some of these results are doubtful; see the notes after them.", "structure": {"cell": {"a": 4.908, "b": 5.787, "c": 4.976, "beta": 93.54}, "sites": [["Ta", "2e", 0, 0.1591, 0.25], ["Nb", "2f", 0.5, 0.618, 0.25], ["O", "4g", 0.2225, 0.1178, 0.5902], ["O", "4g", 0.2447, 0.3626, 0.0861]], "relaxed_in": "r²SCAN", "starting_structure": "a calculated one from the Alexandria database"}, "values": {"plasma_frequency_eV": 1.15, "rms_fermi_velocity_1e5_m_per_s": 2.27, "resistivity_times_mean_free_path_1e-16_ohm_m2": 88.5, "lowest_plasma_frequency_eV": 0.91, "highest_plasma_frequency_eV": 1.49, "resistivity_times_mean_free_path_along_best_axis_1e-16_ohm_m2": 52.5, "resistivity_times_mean_free_path_along_worst_axis_1e-16_ohm_m2": 136}, "ground_state": {"method": "r²SCAN", "program": "dft", "energy_above_hull_meV_per_atom": 71, "magnetic_order": "none"}, "notes_on_the_results": {"notes": ["The plasma frequency is 1.49 eV at 3° from c, 0.97 along b and 0.91 at 3° from the normal to the bc plane, with a root mean square of 1.15. On their own k-mesh, these sums have 0.12 states per eV and atom at the Fermi level.", "The resistivity times λ is 52.5 × 10⁻¹⁶ Ω m² at 4° from c, 133 at 4° from the normal to the bc plane and 136 along b, with a harmonic mean of 88.5.", "In this method it has few carriers, whose number rests on a slight overlap of the bands, so these figures are only rough.", "The remaining notes are on the crystal's structure and ground state.", "Another structure of this formula, one from OQMD in space group C2/m, lies 14 meV per atom below the crystal.", "The ground state's bands, in r²SCAN, touch or overlap only slightly, and that functional can close a real gap."]}, "run_times": {"this_property": ["r²SCAN single point with band energies, 5 runs (12 atoms, 320 k-points): from 9 s (bands at 164 k-points) to 17 s (bands at 1,098 k-points) on 16 vCPUs (AMD EPYC), summing to 58 s.", "BoltzTraP2, band interpolation and Boltzmann transport, 3 runs (12 atoms, 4 bands): from 3 s (164 irreducible k-points) to 8 s (1,098 irreducible k-points) on 4 vCPUs (AMD EPYC), summing to 15 s.", "Together these used 16 vCPU-minutes."]}}